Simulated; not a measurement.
{"formula": "AlSb", "crystal": "AlSb", "space_group": "F-43m", "property": "how much a point defect lowers the lattice thermal conductivity", "of": {"defect": "Cl on Sb's site", "site": "4c (0.25, 0.25, 0.25)", "charge": 0, "unpaired_electrons": 0, "guest's_distance_from_that_site_in_r²SCAN_Å": 1.14, "masses_amu": {"Cl": 35.4, "Sb": 121.8}, "1e20_per_cm3_as_percent_of_the_atoms": 0.3}, "series": ["Defects on Sb's site in AlSb, at a charge of 0, as scatterers of heat", "Cl on Sb's site in AlSb, at each charge, as a scatterer of heat", "Cl on Sb's site in different crystals, at a charge of 0, as a scatterer of heat"], "method": {"programs": "VASP 6.6.1 for the forces, phono3py 4.13 for three-phonon scattering and the Boltzmann equation, FourPhonon 1.3 for four-phonon scattering, and our own scripts for the sum over the three lowest branches, isotope scattering (by Tamura's formula), relaxations, force constants and T-matrix", "steps": ["The defect's spin and starting structure were taken from a separate search of ours in VASP, among several structures. By that search's energies in r²SCAN+rVV10, set against HSE06's band edges, this is its stable charge for Fermi levels from 0.72 to 1.56 eV above the valence-band top, in a gap of 1.76 eV.", "It was relaxed in r²SCAN in supercells of 64 and 216 sites, and from r²SCAN's structure in HSE06 and in PBEsol in 64, each at that method's own lattice constants. Since one k-point can distort a defect in the small supercell, r²SCAN relaxed it there with 4 symmetric ones, and the force that one alone then leaves was taken out of the other two methods' relaxations. Its distances and stretching constants are given for the large supercell in r²SCAN, and for the small one in the other two.", "In each of those, force constants were calculated for the guest and its first neighbours, and for any far-moved or spin-bearing atoms and their neighbours, by moves of ±0.02 Å, with symmetry used for equivalent atoms. In r²SCAN's small supercell that was done for the nearest 25 atoms, out to about the second neighbours, and every method takes the outer ones' part from there. HSE06 and PBEsol take the change from the small supercell to the large one from r²SCAN. Further out, to about 12 Å, the change in the force constants comes from the defect's strain and the pure crystal's third-order constants.", "Each phonon's rate of scattering is the T-matrix's, which holds to all orders for one defect in an endless crystal (after Mingo and others, 2010). It's averaged over the defect's orientations, multiplied by the concentration, and added to the phonon's other rates. A rate that is given for a frequency is a weighted mean over the phonons within about 12% of it, each scaled to it as the fourth power (or within about 20% and as the square, for the pure crystal's). So near a sharp resonance it can be far from the rate at that very frequency. Mass and bonds interfere, so their separate parts don't add up to the whole. A resonance here is a frequency at which one scattering channel's phase shift rises through an odd multiple of π/2, where that channel scatters as strongly as it can. It may be sharp or very broad, and is counted only if the shift goes on by at least 0.1π before it falls back. The shifts are found with the crystal's spectrum smoothed over about 0.2% of its highest frequency, so a resonance that needs a sharper feature of that spectrum, such as a flat band's edge, isn't counted. In 200 tests on coarser grids of frequencies and wavevectors, 96% gave the same result within 3%. In the others the lowest resonance moved by up to 60%, or was found on only one grid.", "The pure crystal was relaxed in each method, at 0 K and with no thermal expansion. HSE06's was relaxed in r²SCAN with the hybrid's change in the forces and stress added, as found in a supercell of 64 atoms.", "Its harmonic force constants come from moving each atom by ±0.02 Å, in r²SCAN in a supercell of 216 atoms. HSE06's and PBEsol's are those, plus the method's own difference from r²SCAN in 64 atoms. Each supercell has one k-point, away from Γ, and a cutoff of 420 eV. The dipoles' long-range part has VASP's Born charges in PBEsol, and the electronic permittivity in r²SCAN from our DFT code. It's multiplied by 1.05 in HSE06 and 0.91 in PBEsol, as fitted to their distant force constants.", "Its third- and fourth-order constants were fitted to the forces in small, randomly shaken supercells, in r²SCAN and in PBEsol. HSE06 has no fit of its own. It takes r²SCAN's, with the third order multiplied by 1.04, the ratio of the two methods' cubic forces in one shaken supercell.", "The conductivity is the lattice's alone, with three-phonon, four-phonon and natural isotope scattering, and is a mean over directions unless one is named. Relaxation times were summed over a mesh of 29,791 wavevectors, except in the three lowest branches, which our own script summed over 6,000 distinct ones that crowd towards Γ. There the three- and four-phonon rates are interpolated, with the three-phonon ones near Γ calculated on meshes two and four times as fine. For longer waves than were calculated, both are taken to fall as the square of the frequency. What the full solution of the Boltzmann equation adds to the relaxation times' result was taken from a mesh of 9,261 wavevectors, and the tunnelling between branches was added."], "known_error": "This method missed our pass mark against measurements at 300 K. For 11 impurities that give few free carriers, r²SCAN's added thermal resistivity is typically off by a factor of 1.6, either way, where the mark was 1.5. The worst three are off by 2.5 to 3, and the conductivity itself typically by 22%. Of 21 pairs of their samples that differ clearly, 15 are in the right order. A twelfth impurity gave no result. The change in the force constants is cut off beyond the nearest atoms, in every method alike. Against r²SCAN's own forces for a frozen sound wave, on ten dopants, that put the bonds' part of the scattering off by about 10% in the middle of the acoustic band, and by a typical factor of 1.5 (2.7 at worst) at the lowest frequencies tested, either way. Against published calculations of 12 defects, r²SCAN's added resistivity is within 40% for nine. For three shallow dopants it's about two to four times smaller than theirs, which we haven't explained."}, "results": {"r²SCAN": {"mean_conductivity_at_300_K_W_per_m_K": {"pure": 62.6, "1e17 per cm³": 62.2, "1e18 per cm³": 59.0, "1e19 per cm³": 41.7, "1e20 per cm³": 16.4, "1e21 per cm³": 5.04}, "defects_per_cm3_that_lower_it_by": {"a tenth": 1.8e+18, "half": 2.4e+19}, "with_1e20_defects_per_cm3": {"fall_at_300_K_percent": 74, "added_thermal_resistivity_at_300_K_m_K_per_kW": 45, "conductivity_at_300_K_with_part_of_the_scattering_W_per_m_K": {"the change of mass alone": 34.4, "the change of the bonds alone": 14.5}, "other_conductivities_W_per_m_K": {"at 200 K": {"pure": 104, "with_defects": 21.2}, "at 400 K": {"pure": 42.9, "with_defects": 13.8}, "at 600 K": {"pure": 25.1, "with_defects": 10.5}, "with boundaries that limit free paths to 20 nm, at 300 K": {"pure": 6.33, "with_defects": 3.66}, "with boundaries that limit free paths to 100 nm, at 300 K": {"pure": 17.9, "with_defects": 6.39}, "with boundaries that limit free paths to 1000 nm, at 300 K": {"pure": 42.6, "with_defects": 10.2}}, "below_which_half_of_the_heat_is_carried_by_relaxation_times_at_300_K": {"frequency_THz": {"pure": 1.9}, "free_path_nm": {"pure": 350}}, "mean_scattering_rates_of_phonons_at_300_K_per_ns": {"0.5 THz": {"by_the_defects": 0.34, "by_their_mass_alone": 0.032, "by_their_bonds_alone": 0.35, "in_the_pure_crystal": 1.5}, "1 THz": {"by_the_defects": 6.8, "by_their_mass_alone": 0.54, "by_their_bonds_alone": 28, "in_the_pure_crystal": 2.8}, "1.5 THz": {"by_the_defects": 60, "by_their_mass_alone": 3.5, "by_their_bonds_alone": 86, "in_the_pure_crystal": 8.6}, "2 THz": {"by_the_defects": 69, "by_their_mass_alone": 14, "by_their_bonds_alone": 71, "in_the_pure_crystal": 19}, "3 THz": {"by_the_defects": 110, "by_their_mass_alone": 74, "by_their_bonds_alone": 73, "in_the_pure_crystal": 14}}}, "lowest_resonance": {"frequency_THz": 3.1}, "the_guest's_neighbours": [{"to": "2 Al", "distance_Å": 2.38, "stretching_constant_eV_per_Å2": 1.5}, {"to": "2 Al", "distance_Å": 3.24, "stretching_constant_eV_per_Å2": 0.4}], "Sb's_neighbours_in_the_pure_crystal": [{"to": "4 Al", "distance_Å": 2.68, "stretching_constant_eV_per_Å2": 5.0}], "principal_stiffnesses_against_moving_that_atom_alone_eV_per_Å2": {"Cl": [1.0, 2.9, 4.5], "Sb in the pure crystal": [9.1, 9.1, 9.1]}}, "PBEsol": {"mean_conductivity_at_300_K_W_per_m_K": {"pure": 40.7, "1e17 per cm³": 40.5, "1e18 per cm³": 38.8, "1e19 per cm³": 29.5, "1e20 per cm³": 13.2, "1e21 per cm³": 4.29}, "defects_per_cm3_that_lower_it_by": {"a tenth": 2.5e+18, "half": 3.5e+19}, "with_1e20_defects_per_cm3": {"fall_at_300_K_percent": 68, "added_thermal_resistivity_at_300_K_m_K_per_kW": 51, "conductivity_at_300_K_with_part_of_the_scattering_W_per_m_K": {"the change of mass alone": 28.3, "the change of the bonds alone": 11.6}, "other_conductivities_W_per_m_K": {"at 200 K": {"pure": 68.7, "with_defects": 17.3}, "at 400 K": {"pure": 28.0, "with_defects": 10.8}, "at 600 K": {"pure": 16.6, "with_defects": 8.08}, "with boundaries that limit free paths to 20 nm, at 300 K": {"pure": 5.02, "with_defects": 3.06}, "with boundaries that limit free paths to 100 nm, at 300 K": {"pure": 12.2, "with_defects": 5.08}, "with boundaries that limit free paths to 1000 nm, at 300 K": {"pure": 25.9, "with_defects": 8.01}}, "below_which_half_of_the_heat_is_carried_by_relaxation_times_at_300_K": {"frequency_THz": {"pure": 1.3}, "free_path_nm": {"pure": 400}}, "mean_scattering_rates_of_phonons_at_300_K_per_ns": {"0.5 THz": {"by_the_defects": 0.49, "by_their_mass_alone": 0.04, "by_their_bonds_alone": 0.54, "in_the_pure_crystal": 1.7}, "1 THz": {"by_the_defects": 13, "by_their_mass_alone": 0.69, "by_their_bonds_alone": 110, "in_the_pure_crystal": 3.1}, "1.5 THz": {"by_the_defects": 73, "by_their_mass_alone": 6.2, "by_their_bonds_alone": 74, "in_the_pure_crystal": 17}, "2 THz": {"by_the_defects": 95, "by_their_mass_alone": 28, "by_their_bonds_alone": 90, "in_the_pure_crystal": 35}, "3 THz": {"by_the_defects": 120, "by_their_mass_alone": 95, "by_their_bonds_alone": 110, "in_the_pure_crystal": 35}}}, "lowest_resonance": {"frequency_THz": 2.8}, "the_guest's_neighbours": [{"to": "2 Al"}, {"to": "2 Al", "distance_Å": 3.16, "stretching_constant_eV_per_Å2": 0.3}], "Sb's_neighbours_in_the_pure_crystal": [{"to": "4 Al", "distance_Å": 2.67, "stretching_constant_eV_per_Å2": 5.0}], "principal_stiffnesses_against_moving_that_atom_alone_eV_per_Å2": {"Cl": [0.8, 2.6, 4.2], "Sb in the pure crystal": [8.7, 8.7, 8.7]}}}, "structure": {"host": {"cell_in_Å": {"r²SCAN": {"a": 6.184}, "PBEsol": {"a": 6.169}}, "sites_in_r²SCAN": [["Al", "4a", 0.0, 0.0, 0.0], ["Sb", "4c", 0.25, 0.25, 0.25]], "starting_structure": "a measured one from the Crystallography Open Database"}, "the_guest's_place_in_r²SCAN_as_fractions_of_the_cell": [0.25, 0.066, 0.25], "nearby_atoms_in_r²SCAN_in_Å_from_the_guest_with_x_along_a_and_y_in_the_plane_of_a_and_b": [["Cl", 0.0, 0.0, 0.0], ["Al", -1.6, -0.73, -1.6], ["Al", 1.6, -0.73, 1.6], ["Al", 1.01, 2.9, -1.01], ["Al", -1.01, 2.9, 1.01], ["Sb", -3.17, -2.07, 0.03], ["Sb", -0.03, -2.07, 3.17], ["Sb", 3.17, -2.07, -0.03], ["Sb", 0.03, -2.07, -3.17], ["Sb", 2.79, 1.28, -2.79], ["Sb", -2.79, 1.28, 2.79], ["Al", -1.56, -3.57, 1.56], ["Al", 1.56, -3.57, -1.56], ["Sb", -2.99, 1.12, -2.99], ["Sb", 2.99, 1.12, 2.99]]}, "notes": {"on all the methods": ["These values are for this defect alone, spread at random, with no clusters or precipitates. The higher concentrations may be far more than the crystal can dissolve.", "In r²SCAN the guest has moved 1.1 Å off the site of the Sb that it replaces, so it isn't a plain substitution, and is more like an interstitial beside a vacancy.", "Spin–orbit coupling is left out.", "In r²SCAN, the added resistivity at 1e20 per cm³ changes by 1.3% without the finest mesh of wavevectors, by relaxation times, and by 0.25% if the second neighbours' own force constants come from the strain alone.", "The pure crystal's own force constants and scattering rates were calculated once beforehand, in 218 core-hours, which the runs below leave out."], "on r²SCAN": ["Left free, it lost some of the symmetry of r²SCAN's structure in the small supercell, but gained only 2 meV by that. The single k-point lacks that symmetry too and is the likely cause, so it was relaxed again with the symmetry held, and that is the structure used."], "on PBEsol": ["One distortion of the atoms around the defect is nearly unstable, with 4.7% of its stiffness in the pure crystal. Small errors in the force constants then matter much, so these values are rough.", "Left free, it lost some of the symmetry of r²SCAN's structure in the small supercell, but gained under 1 meV by that. The single k-point lacks that symmetry too and is the likely cause, so it was relaxed again with the symmetry held, and that is the structure used."]}, "run_times": ["r²SCAN relaxation in VASP, 6 runs (64 to 216 atoms): 345 to 1,751 s each on 32 vCPUs (AMD EPYC, Intel Xeon).", "r²SCAN relaxation in VASP (64 atoms): 69 s on 16 vCPUs (AMD EPYC).", "r²SCAN force constants in VASP, 2 runs (64 atoms): 312 to 1,914 s each on 16 vCPUs (AMD EPYC, Intel Xeon).", "the change in the force constants, and the supercell's stability, 4 runs: 1 to 2 s each on 4 vCPUs (AMD EPYC, Intel Xeon).", "r²SCAN force constants in VASP, 7 runs (216 atoms): 1,090 to 2,180 s each on 32 vCPUs (AMD EPYC, Intel Xeon).", "the T-matrix, and the Boltzmann equation in phono3py, 3 runs: 269 to 539 s each on 16 vCPUs (AMD EPYC, Intel Xeon).", "the scattering's phase shifts, for any resonances, 3 runs: 63 to 91 s each on 16 vCPUs (AMD EPYC).", "HSE06 relaxation in VASP (64 atoms): 455 s on 16 vCPUs (AMD EPYC).", "HSE06 force constants in VASP, 3 runs (64 atoms): 822 to 2,027 s each on 16 vCPUs (AMD EPYC, Intel Xeon).", "PBEsol relaxation in VASP, 2 runs (64 atoms): 187 to 193 s each on 16 vCPUs (AMD EPYC, Intel Xeon).", "PBEsol force constants in VASP (64 atoms): 628 s on 16 vCPUs (AMD EPYC)."]}